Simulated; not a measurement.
{"formula": "Ag2CdSiS4", "space_group": "Pmn2_1", "property": "large polarons", "method": {"name": "r²SCAN, by Fröhlich's model and Feynman's solution of it, from the band masses, the Born charges and the vibrations at Γ", "program": "dft", "known_error": "In our tests on six simple semiconductors and halides, the electrons' coupling lay within 20% of the value that follows from measurements in five (listed by Devreese, arXiv:cond-mat/0004497) and was half of it in CuCl (whose measured phonon we took from memory), and holes, edges of d or f bands and compounds of Pb, Bi or Po weren't tested."}, "notes": ["Masses are in electron masses, at the polar phonons' energy from each band edge, and α is the Fröhlich coupling. The model leaves out short-range forces, which can trap a carrier whatever its α.", "The remaining notes are on the crystal's structure and ground state.", "r²SCAN puts Cu's and Ag's filled d levels too high, so such a compound's gap is typically 0.6 to 1.1 eV too narrow, and can close."], "structure": {"cell": {"a": 7.648, "b": 7.045, "c": 6.606}, "sites": [["Ag", "4b", 0.2397, 0.173, 0], ["Cd", "2a", 0, 0.3633, 0.4814], ["Si", "2a", 0, 0.6766, 0.9834], ["S", "2a", 0, 0.3945, 0.8679], ["S", "2a", 0, 0.6815, 0.3057], ["S", "4b", 0.2263, 0.8279, 0.88]], "relaxed_in": "r²SCAN", "starting_structure": "a calculated one from the Materials Cloud three-dimensional crystals database, as copied in the data set Massive Atomic Diversity"}, "values": {"electron_frohlich_coupling": 0.612, "electron_polaron_binding_meV": 19, "electron_polaron_mass_m_e": 0.25, "hole_frohlich_coupling": 1.32, "hole_polaron_binding_meV": 42, "hole_polaron_mass_m_e": 1.3, "mean_longitudinal_polar_phonon_meV": 31}, "ground_state": {"method": "r²SCAN", "program": "dft", "energy_above_hull_meV_per_atom": 0, "magnetic_order": "none"}, "notes_on_the_results": {"notes": ["ε∞ is 5.78 and ε₀ is 8.79, and 1/ε∞ − 1/ε₀, as a mean over directions, is 0.0592. The longitudinal polar modes that screen most lie between 19 and 66 meV. One mean stands for them only roughly.", "Electrons, at Γ: the conductivity mass is 0.22, and α uses ⟨√m⟩² = 0.22. Summed over the polar modes, α is 0.61, and with a mean phonon of 31 meV the length √(ħ/2mω) is 23.6 Å. The polaron is bound by 19.1 meV, and its mass is 0.25.", "Holes, at Γ: the conductivity mass is 0.94, and α uses ⟨√m⟩² = 1.1. Summed over the polar modes, α is 1.32, and with a mean phonon of 31 meV the length √(ħ/2mω) is 10.7 Å. The polaron is bound by 41.7 meV, and its mass is 1.3. With the band's anisotropy, the coupling is taken to add to the polaron's mass as α = 1.59 would in a round band. By direction and band, the masses run from about 0.49 to 2.3 or more, so one mass stands for them only roughly."]}, "run_times": {"this_property": ["r²SCAN DFPT Γ-point phonons, permittivity and Born charges with their ground state (16 atoms, 48 k-points, 384-point k-mesh for the field's response in a reduced basis): 7.0 min on 16 vCPUs (AMD EPYC).", "r²SCAN single point with band energies (16 atoms, 36 k-points, bands at 56 k-points): 11 s on 16 vCPUs (AMD EPYC).", "Together these used 1.9 vCPU-hours."]}}